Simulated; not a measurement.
{"formula": "Ba2YF7", "space_group": "C2/c", "property": "Bader charges", "method": {"name": "r²SCAN, with Bader's analysis of the density", "program": "our DFT code", "known_error": "In our tests on over 100 crystals, our DFT code's and VASP's mean charges of an element differed by 0.01 e in the median, and by about 0.3 e at most, in perchlorates, where our DFT code's match a calculation with all the electrons."}, "notes": ["A Bader charge is not an oxidation state: in a salt it's usually smaller, and in an alloy it also counts how the atoms share the space.", "Our own script averages the atoms' charges, and gives any maximum of the density on a bond between two like atoms of a non-metal or metalloid to those atoms.", "The remaining notes are on the crystal's structure and ground state.", "The gap of a halide in r²SCAN is typically 25 to 35% too narrow, by our tests."], "caution": "The crystal's structure or ground state is in some doubt; see the notes after the results.", "values": {"mean_charges_e": {"Ba": 1.72, "Y": 2.42, "F": -0.84}, "mean_basin_volumes_Å3": {"Ba": 22.8, "Y": 11.6, "F": 13.4}}, "structure": {"cell": {"a": 13.619, "b": 6.728, "c": 8.099, "beta": 125.43}, "sites": [["Ba", "8f", 0.1785, 0.0061, 0.2579], ["Y", "4e", 0, 0.5134, 0.25], ["F", "4e", 0, 0.8635, 0.25], ["F", "8f", 0.0822, 0.3618, 0.0748], ["F", "8f", 0.126, 0.2586, 0.4549], ["F", "8f", 0.1868, 0.3832, 0.8621]], "relaxed_in": "r²SCAN", "starting_structure": "a calculated one from the Materials Project"}, "ground_state": {"method": "r²SCAN", "program": "our DFT code", "energy_above_hull_meV_per_atom": 39, "magnetic_order": "none"}, "notes_on_the_results": {"notes": ["The remaining notes are on the crystal's structure and ground state.", "Another structure of this formula, one from the Materials Project in space group P2_1/c, lies 21 meV per atom below the crystal."]}, "run_times": {"this_property": ["Our DFT code, r²SCAN single point with Bader charges (20 atoms, 135 k-points): 12 s on 16 vCPUs (AMD EPYC)."]}}